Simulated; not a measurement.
{"formula": "AgGaS2", "space_group": "I-42d", "property": "spin–orbit splittings at the band edges", "method": {"name": "r²SCAN with spin–orbit coupling", "program": "dft", "known_error": "In our tests on 11 semiconductors with no atom heavier than tellurium, r²SCAN's split-off energies were typically 5% under the measured ones (in Carrier and Wei, arXiv:cond-mat/0403409), while its gaps are usually too narrow, and its spin splittings have had only one test against measurement (Sakano et al., arXiv:1205.3005)."}, "notes": ["The bands, and so the gap, were made self-consistent with spin–orbit coupling, with no atom moved.", "The remaining notes are on the crystal's structure and ground state.", "r²SCAN puts Cu's and Ag's filled d levels too high, so such a compound's gap is typically 0.6 to 1.1 eV too narrow, and can close."], "structure": {"cell": {"a": 5.758, "c": 10.384}, "sites": [["Ag", "4a", 0, 0, 0], ["Ga", "4b", 0, 0, 0.5], ["S", "8d", 0.2894, 0.25, 0.125]], "relaxed_in": "r²SCAN", "starting_structure": "a measured one from the Crystallography Open Database"}, "values": {"r²SCAN_gap_without_the_coupling_eV": 1.57, "r²SCAN_gap_with_the_coupling_eV": 1.56, "valence_top_at": "Γ", "conduction_bottom_at": "Γ", "valence_spin_splitting_meV": 2, "valence_spin_splitting_coefficient_α_eV_Å": 0.07, "conduction_spin_splitting_meV": 0, "conduction_spin_splitting_coefficient_α_eV_Å": "under 0.05"}, "measured": ["The measured band gap is 2.7 eV, at 77 K, by photoluminescence excitation, on a crystal, taken here to be of the form with space group I-42d (Tsuboi et al., Japanese Journal of Applied Physics, 1999).", "A measured gap includes the effects of vibrations and of spin–orbit coupling, which usually narrow it, and an optical one is lower again by the exciton's binding. Where the gap is indirect, a value that isn't said to be direct or indirect may be the lowest direct gap.", "Measured: band gap 2.7 eV (chalcopyrite, 298 K).", "Measured: band gap 2.76 eV (298 K).", "Measured: band gap 2.56 eV."], "ground_state": {"method": "r²SCAN", "program": "dft", "energy_above_hull_meV_per_atom": 0, "magnetic_order": "none"}, "notes_on_the_results": {"notes": ["Without the coupling, the valence edge at Γ has three levels within 283 meV. With it, the second pair of levels there lies 274 meV lower than the first, and the third 299 meV lower. The closest fit to one threefold level has a split-off energy of 39 meV. That doesn't count as a value, since unrelated levels can fit so small an energy by chance.", "Without the coupling, the conduction edge isn't a threefold level that lies clear of the other bands, so it gets no split-off energy.", "Spins at the valence edge: the band's two branches lie 2.2 meV apart. The edge lies 0.016 Å⁻¹ from Γ, where time reversal makes them meet, and under 1 meV higher than the band there. Near Γ they part by 2αk, with a linear coefficient α of 0.07 eV Å across [0 0 1] and next to nothing along it. The spins turn the opposite way to k as k goes round the point, in Dresselhaus's pattern. Their component along any one axis makes up at most 50% of their squared length, with each direction of k weighted by its splitting squared.", "Spins at the conduction edge: the band's two branches lie within 1 meV of each other. Near Γ they have no splitting that is linear in k, or one with a coefficient under 0.05 eV Å."]}, "run_times": {"this_property": ["r²SCAN+SOC single point with band energies (8 atoms, 75 k-points, with a search for the band edges): 1.7 min on 16 vCPUs (Intel Xeon)."]}}